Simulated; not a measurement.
{"formula": "Mn3Fe", "space_group": "P4/mmm", "property": "relaxed structure and formation energy", "method": {"name": "r²SCAN", "program": "dft", "known_error": "On magnetic metals in our tests, it missed measured formation enthalpies by 0.08 eV per atom and volumes by 2% on average. Its competing phases and elements may have used any of our builds. Put on one zero, their energies agreed within 0.13 meV per atom in nine of ten, but about one magnetic run in fifty ended in another state."}, "notes": ["A learned potential took the relaxation's first steps, and DFT finished it. No distortion of lower symmetry was looked for, except any that an order of spins or orbitals brings, so the crystal may be unstable against one.", "The hull is built from a list of measured and predicted phases of these elements, in the same method. Most of those were relaxed by a learned potential and then loosely by DFT, which in a few left the potential's cell as it was.", "In our tests the cohesive energies of 22 transition metals missed by 0.4 eV per atom on average, and a compound carries its elements' errors in proportion.", "The states at the Fermi level are averaged over about 0.1 eV.", "A label such as Mn1 counts that element's sites, in the structure's order.", "The formation energy is relative to antiferromagnetic δ-Mn (lower in r²SCAN than its usual form) and ferromagnetic bcc Fe.", "r²SCAN puts the magnetic metals Cr, Fe and Co too low in energy beside many of their compounds, so one that has been made can seem unstable, most of all where that element is among its competing phases. In our tests, the formation energies of CoSb, Co₂P, Zr₂Co, HfCo₂, FeGe, FeSi and Cr₃Si lay about 0.1 to 0.2 eV per atom above measured ones, but those of Pt's alloys with Cr or Fe (CrPt₃, FePt, FePt₃ and Fe₃Pt) lay about as far below.", "r²SCAN can give a metal moments that are too large, or that the real one lacks, and can choose the wrong order.", "r²SCAN's large moments on Mn made several metals' volumes over 5% too large in our tests."], "caution": "Some of these results are doubtful; see the notes after them.", "structure": {"cell": {"a": 3.827, "c": 3.574}, "sites": [["Mn", "1a", 0, 0, 0], ["Mn", "2e", 0, 0.5, 0.5], ["Fe", "1c", 0.5, 0.5, 0]], "relaxed_in": "r²SCAN", "before_relaxation": {"source": "a calculated one from the Open Quantum Materials Database", "space_group": "Pm-3m", "cell": {"a": 3.487}, "sites": [["Mn", "3c", 0, 0.5, 0.5], ["Fe", "1a", 0, 0, 0]]}}, "values": {"formation_energy_eV_per_atom": 0.049, "energy_above_hull_meV_per_atom": 49, "cohesive_energy_eV_per_atom": 3.54, "band_gap_eV": 0.0, "states_at_fermi_level_per_eV_per_atom": 0.44, "unenhanced_sommerfeld_coefficient_mJ_per_K2_per_mol_of_atoms": 1.03, "density_g_per_cm3": 7.0, "volume_Å3_per_atom": 13.08, "magnetic_order": "ferrimagnetic", "kind_of_order_is_decided_in_this_method": true, "net_moment_μB_per_formula_unit": 4.96, "dimensions_of_bonding": 3, "is_polar": false, "nearest_neighbours_Å": {"Mn–Fe": 2.62, "Mn–Mn": 2.62}, "neighbours": {"Mn1": "8 Mn at 2.62 Å and 4 Fe at 2.71 Å [cuboctahedron]", "Mn2": "8 Mn (4 at 2.62 and 4 at 2.71 Å) and 4 Fe at 2.62 Å [cuboctahedron]", "Fe": "12 Mn (8 at 2.62 and 4 at 2.71 Å) [cuboctahedron]"}, "shortest_distances_of_other_pairs_Å": {"Fe–Fe": 3.57}, "lowest_mixture_of_other_formulas": [{"formula": "Mn", "share_of_atoms": 0.75}, {"formula": "Fe", "share_of_atoms": 0.25}], "energy_above_that_mixture_meV_per_atom": 49}, "notes_on_the_results": {"notes": ["The crystal's relaxation began in space group Pm-3m with 4 atoms in the primitive cell, and didn't keep that symmetry.", "Another structure of this formula, one built by analogy with a form of Mn₃Co, in space group Cmcm, lies 33 meV per atom above the crystal.", "A non-collinear magnetic order, of which none was calculated, is likely to be lower."]}, "run_times": {"relaxation_and_ground_state": ["The learned potential PET-OMat, first guess at the structure, which DFT may not use (4 atoms): 10 s on 4 vCPUs (AMD EPYC).", "r²SCAN single point, 20 runs (spin-polarised): from 6 s (4 atoms, 11×11×11 k-mesh, light settings) to 22 s (8 atoms, 432 k-points, light settings) on 4 vCPUs (Intel Xeon), summing to 3.9 min.", "r²SCAN relaxation, 4 runs (4 atoms, spin-polarised): from 10 s (686 k-points, 4 steps) to 20 s (686 k-points, 6 steps) on 4 vCPUs (Intel Xeon), summing to 59 s.", "r²SCAN relaxation, 7 runs (spin-polarised): from 6 s (8 atoms, 7×7×7 k-mesh, 2 steps) to 30 s (8 atoms, 384 k-points, 18 steps) on 16 vCPUs (Intel Xeon), summing to 1.9 min.", "r²SCAN single point, 3 runs (4 atoms, spin-polarised, light settings): from 13 s (864 k-points) to 67 s (11×11×11 k-mesh) on 4 vCPUs (Intel Xeon), summing to 2.3 min.", "r²SCAN single point with band energies (4 atoms, 3,744 k-points, bands at 356 k-points, spin-polarised): 16 s on 16 vCPUs (Intel Xeon).", "Together these used 64 vCPU-minutes."]}}